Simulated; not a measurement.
{"formula": "La6Ru2Zn", "space_group": "C2/m", "property": "optical response and colour of a metal", "method": {"name": "r²SCAN", "program": "dft", "known_error": "In our tests on 21 metals, its reflectance near 633 nm missed the measured one by 4 percentage points in the median, but by 19 to 28 in copper, TiN and AuAl₂, and in an earlier test by 38 in VN."}, "notes": ["The spectrum is that of independent particles, without local fields or spin–orbit coupling. The free electrons' damping isn't calculated, but taken as 0.1 eV. The transitions between bands are smeared by 0.1 eV, and their lifetimes, which would smooth peaks and dips, are left out.", "A reflectance is a flat surface's at normal incidence, and the colour is that of its mirror reflection in daylight. They and ε are means over polarisations. The film is free-standing and has that mean ε, and the sunlight is AM1.5G. The sphere is far smaller than the wavelength, and a value for a range is a mean over photon energy.", "r²SCAN misplaces the f levels of La, so the transitions from or to them are unreliable.", "The lowest plasmon is taken as the first energy at which ε₁ rises through zero with an ε₂ under 2, or under 5 if that zero is sharp. The strongest peak of energy loss can lie far higher. Over 8 eV ε₁ often grazes zero, so the plasmon can be many eV wide, and another zero could have counted. Its energy hasn't been tested against measurement."], "values": {"unscreened_plasma_energy_of_free_electrons_eV": 2.31, "least_unscreened_plasma_energy_over_polarisations_eV": 1.83, "polarisation_of_plasmon_and_onset": "in the direction in which the crystal conducts best", "lowest_plasmon_eV": 10.65, "interband_onset_eV": null, "reflectance_percent": {"450 nm": 58, "550 nm": 57, "633 nm": 59, "650 nm": 59}, "permittivity_at_633_nm": {"ε1": -4.0, "ε2": 22}, "interband_ε2": {"0.5 eV": 86, "0.75 eV": 54, "1 eV": 44, "1.25 eV": 35, "1.5 eV": 30, "2 eV": 21, "3 eV": 14, "5 eV": 6.0}, "plasmonic_quality_−ε1/ε2_at_633_nm": 0.18, "colour_CIELAB": {"L*": 81, "a*": 0, "b*": 0, "C*": 0}, "sunlight_absorbed_by_an_opaque_piece_percent": 38, "daylight_through_a_10_nm_film_percent": 21, "width_of_hyperbolic_range_eV": 0.0, "absorption_of_a_small_sphere_in_water_um2_per_um3": {"400 to 700 nm": 14, "700 to 1350 nm": 4.5}, "mean_interband_ε2_from_800_to_2500_nm": 47}, "structure": {"cell": {"a": 6.526, "b": 10.672, "c": 7.644, "beta": 96.59}, "sites": [["La", "4i", 0.2287, 0, 0.8847], ["La", "8j", 0.19, 0.3169, 0.7107], ["Ru", "4g", 0, 0.2455, 0], ["Zn", "2c", 0, 0, 0.5]], "relaxed_in": "r²SCAN", "starting_structure": "a calculated one from the Alexandria database"}, "ground_state": {"method": "r²SCAN", "program": "dft", "energy_above_hull_meV_per_atom": 87, "magnetic_order": "none"}, "notes_on_the_results": {"notes": ["The free electrons' plasma energy is 2.31 eV (2.6 at 38° from a, 2.4 at 44° from c and 1.8 along b). The plasmon is given for light polarised in the direction in which the crystal conducts best. With the transitions between bands, the lowest plasmon lies at 10.65 eV, where that polarisation's ε₁ rises through zero and ε₂, with the free electrons' part, is 0.55.", "For light polarised in the direction in which the crystal conducts best, the ε₂ of the transitions between bands is already over 1 at 0.3 eV, the lowest energy that is looked at, so no onset is given. A clear window, in which it stays under 1 just above the plasmon, is looked for only where the plasmon lies under 5 eV.", "At 633 nm, depending on the polarisation, the reflectance runs from 55 to 63%, a contrast of 8 points.", "The absorption of a small sphere of it in water has no strong, clear peak between 0.5 and 5 eV, but rises to 88 μm² per μm³ by 5 eV. The sphere's plasmon needs ε₁ near −3.5 and a small ε₂.", "From 0.77 eV to 1.21 eV, ε₁ is negative for one polarisation and positive for another, and that is the widest of several such stretches. But to count as hyperbolic it has to be larger in size than ε₂ in both, and no such range is 0.05 eV wide. Within that stretch it comes nearest at 1.00 eV, where ε is −11 + 49i at 14° from a and 8.9 + 46i at 21° from c."]}, "run_times": {"this_property": ["r²SCAN single point with independent-particle optics (9 atoms, 240 k-points, 120-point k-mesh for the optics, 210 bands, k·p interpolation between the k-points): 6.4 min on 4 vCPUs (Intel Xeon)."]}}